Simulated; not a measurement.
{"defect": "Mg in place of Ga", "passivant": "H", "place": "3.1 Å into the Al₀.₂₅Ga₀.₇₅N from interface 1, the metal face, (0001), of Al₀.₂₅Ga₀.₇₅N under Si₃N₄", "stack": "Si₃N₄ on the polar faces of Al₀.₂₅Ga₀.₇₅N", "series": ["H beside an impurity on one Ga site of Al₀.₂₅Ga₀.₇₅N (at Ga120) in a stack of Si₃N₄ on the polar faces of Al₀.₂₅Ga₀.₇₅N, by the impurity", "H beside Mg on the Ga site of Al₀.₂₅Ga₀.₇₅N in a stack of Si₃N₄ on the polar faces of Al₀.₂₅Ga₀.₇₅N, by its depth at interface 1, the metal face, (0001), of Al₀.₂₅Ga₀.₇₅N under Si₃N₄"], "model": "The clean cell has 292 atoms and is 11.5 × 11.5 Å in the plane. It repeats 12 Å of Al₀.₂₅Ga₀.₇₅N and 11 Å of amorphous Si₃N₄, with no vacuum. In the plane the Al₀.₂₅Ga₀.₇₅N has r²SCAN's lattice constant of GaN (a = 3.184 Å). About a quarter of each plane's cations are Al, at random, but its band edges are an ordered alloy's. The film is one small network of about 3.0 g/cm³, which stands in for the glass. 10% of its atoms are H, which its band edges and permittivity leave out. Interface 1 has ten Ga–N and three Al–N bonds to the film. Interface 2 has seven N–Si bonds to the film, with three threefold N atoms left unbonded to it. Both faces' bonding was chosen by counting electrons, to fill every bond and to offset the crystal's polarisation. In r²SCAN the highest filled level, which lies mostly on N in the film, is 0.5 eV over the channel's valence edge. The cell has one twofold N atom, five fourfold N atoms and one fivefold Si atom. The cell has the bonds of a model of Si₃N₄ on the polar faces of GaN. That is one of 48 networks that were annealed by switching bonds under a model of springs, with 21 H atoms on chosen sorts of site. The learned potential PET-MAD relaxed the lowest, and r²SCAN chose among eight for a low energy, a clean gap, a small field in the channel and a usual density. The cell was aged until 47 anneals and pushes with PET-MAD proposed nothing that r²SCAN put 0.01 eV lower. r²SCAN then relaxed its atoms and its period. A real interface has many local structures, and this is only one.", "method": "Plane-wave PAW DFT in our DFT code, with waves that fade out about a cutoff of 510 eV and end at 561, the one k-point (¼, ¼, ¼) and 0.01 eV of Gaussian smearing. The meta-GGA r²SCAN and the screened hybrid HSE06 each relaxed all the atoms, at a fixed lattice. The learned potential PET-MAD, which knows no charge, relaxed 52 starts of the bare defect and 138 with the passivant, and proposed their forms. Rough neutral single points, and then the relaxed states' orbitals, suggested which charges could be stable with the Fermi level between about 0.0 and 4.0 eV on HSE06's scale below. No charge past ±4 was tried, nor past ±2 in a cell that differs from the clean one only by an O atom or an added H. r²SCAN relaxed the likeliest forms, and any that were built by rule, with the charge 0 or −1 when bare and 0 with the passivant. In each charge that the bare defect or the passivated one held, it also relaxed any new form among the lowest two that another learned potential found from those forms and 32 or more distortions. For the bare and the passivated defect that search had two rounds, whose starts and forms are counted together, repeats included. The second had more and other distortions, and handed up to twice as many forms to r²SCAN. HSE06 relaxed the lowest of them, and further starts. Each charge's lowest state was then solved again with a free spin and a search for lower electronic states. A charge counts only if it stays at the defect, and its periodic images are removed by this study's own solution of Komsa and Pasquarello's model for layered dielectrics. The single points are only of the charges that HSE06 holds. So small a cell can't show a shallow level. A layer's band edges are calculated apart, in the same functional on a k-mesh, and lined up by the potential at its inner atoms. They are the bulk material's, and lack a thin layer's confinement, though a monolayer's are those of the lone sheet. A crystal's have r²SCAN's shift from spin–orbit coupling, which nothing else has, and a glass's lie in the tails of its bands. No energy has vibrations or temperature.", "known_errors": "Against 10 measured activation energies of H₂'s reaction with dangling bonds and of the H's loss, with zero-point terms, HSE06 was 0.35 eV off on average (16% of their size). That missed our marks, but beat predicting no change between like cases. The others' mean misses were: HISS 0.36 eV (17%), r²SCAN 0.39 eV (18%). At the Si and Ge of a channel, its barriers counted from H₂ in the gas were on average 0.33 eV too low (21%), and its energies to free an H atom 0.48 eV too high (18%). Some of the measured barriers count from H₂ dissolved in the oxide, which could move that first error by 0.1 eV (6%) either way. Those are all in Si, SiGe, SiC or SiO₂, and no other material's, passivant's or step's energy was checked. r²SCAN's anharmonic X–H stretches were on average 2.6% from 12 measured ones, some of them on free surfaces. That failed our check, as it did no better between like cases than predicting no change. Against 10 measured levels of dangling bonds at Si and SiC under SiO₂, HSE06 was 0.58 eV off on average (28% of the gap). That failed our check, as it did no better between like cases than predicting no change. On Si its +1/0 levels were on average 0.31 eV too low (28%), and its 0/−1 levels 0.13 eV too high (12%). On SiC those of a C adatom over a second-layer C, which may not be the measured centre, were 2.01 eV too high (62%). On the hollow site, which was tried afterwards, its +1/0 level was 0.43 eV too low (13%), and its 0/−1 level 0.92 eV too high (28%). Against 46 measured levels of main-group defects in bulk crystals, placed in the middle of such stacks' channels, HSE06 gave a value for 43, and was 0.13 eV off on average (7% of the gap). That missed our marks, but beat predicting no change between like cases. Against 24 measured levels of transition metals placed likewise, HSE06 was 0.18 eV off on average (13% of the gap). That passed our check. Against 9 measured levels in insulators, which are less surely assigned, HSE06 gave a value for 7, and was 0.54 eV off on average (8% of the insulator's calculated gap), mostly too low. That missed our marks, but beat predicting no change between like cases. Against 36 measured valence offsets at insulators, HSE06 was 0.73 eV off on average (36% of their size), mostly too low. That missed our marks, but beat predicting no change between like cases. HSE06's isotropic hyperfine couplings were a median of 22% from 9 measured ones. That missed our marks, but beat predicting no change between like cases. This stack's HSE06 barrier for holes from Al₀.₂₅Ga₀.₇₅N into amorphous Si₃N₄, at its (0001) face, is 0.83 eV (19% of the latter layer's calculated gap) under one laboratory's measurement. This stack's HSE06 barrier for electrons from Al₀.₂₅Ga₀.₇₅N into amorphous Si₃N₄, at its (0001) face, is 0.70 eV (94%) over one laboratory's measurement. At the nitride's K centre (a dangling bond on Si with three N behind it), HSE06 had the neutral's spin on that Si, as measured, at 6 of 6 sites, and the measured negative U at 2 of 6 sites (with no value at 1). The mean of its two levels was 1.22 eV too low (27% of the gap). This is no independent check. A 4×4 k-mesh moved r²SCAN's formation energies of seven defects by up to 0.03 eV (about 1%) in a stack on Si that is 12 Å wide, and a Si vacancy's by 0.18 eV (about 5%) in one of 11 Å. The search for forms had one round unless the method says two, and it can miss a lower one, above all in a glass. After one round, a harder search put some charge over 0.1 eV lower in r²SCAN in 18 of 70 random defects, by 0.55 eV on average (19% of those formation energies) and up to 1.3. After two, a third round did so in 8 of 50 others, by 0.47 eV on average (23% of those formation energies) and up to 1.0. A state with fewer than two unpaired electrons had our DFT code's light search for lower electronic states, and its standard one lowered none of 180 such states. In 139 defects, VASP's r²SCAN levels on the same structures differed by 0.02 eV on average (0.8% of the first layer's HSE06 gap). In 73 cases drawn at random, a wider search from another seed found a passivated form over 0.1 eV lower in r²SCAN for 21, by up to 3.44 eV (74% of its binding energy). In 69 cases, VASP's r²SCAN binding energy on the same structures differed by 0.03 eV on average (0.5%).", "notes": ["The lone interstitial: In HSE06's charge +1 it brings the new bonds N5–Al50 and N65–H293. In HSE06's charge −1 it brings the new bonds Al50–H293, Al51–H293 and Al56–H293.", "In HSE06 the valence band of amorphous Si₃N₄ reaches into the gap of Al₀.₂₅Ga₀.₇₅N, to 0.78 eV, so a level or a Fermi level under that lies in that band.", "Bare: None of the other charges that were tried gave HSE06 a deep level in that range. This cell can't show a shallow level.", "With the passivant: No other charge was run, as no form had an orbital at the defect that could take one in that range. This cell can't show a shallow level.", "With the passivant: In charge 0 it lies 0.8 Å into the Al₀.₂₅Ga₀.₇₅N from interface 1, the metal face, (0001), of Al₀.₂₅Ga₀.₇₅N under Si₃N₄."], "conventions": "Edges, levels and orbitals count from each functional's own valence edge of Al₀.₂₅Ga₀.₇₅N, where that layer comes nearest to the bare defect, though a lone interstitial inside that layer counts from the edge at its own place. A built-in field makes that edge vary with depth, which moves any energy that changes the charge. A binding energy is what it takes to remove the passivant, and a reaction energy is negative where passivation gives energy off. An energy at an edge or at mid-gap has the Fermi level there in Al₀.₂₅Ga₀.₇₅N, and each defect in its lowest held charge. Atoms keep their numbers in the clean stack, added ones follow those, and z runs across the layers. Each near atom is at its periodic image nearest the defect, so a bond may cross the cell's edge. An IAO charge is an atom's charge in our DFT code's intrinsic atomic orbitals.", "band_edges_eV": {"HSE06": {"Al₀.₂₅Ga₀.₇₅N": {"valence": 0.0, "conduction": 3.72}, "amorphous Si₃N₄": {"valence": 0.78, "conduction": 5.23}}, "HISS": {"Al₀.₂₅Ga₀.₇₅N": {"valence": 0.0, "conduction": 4.6}, "amorphous Si₃N₄": {"valence": 0.71, "conduction": 5.98}}, "TASK": {"Al₀.₂₅Ga₀.₇₅N": {"valence": 0.0, "conduction": 3.68}, "amorphous Si₃N₄": {"valence": 0.88, "conduction": 5.39}}, "r²SCAN": {"Al₀.₂₅Ga₀.₇₅N": {"valence": 0.0, "conduction": 2.9}, "amorphous Si₃N₄": {"valence": 0.84, "conduction": 4.39}}, "G₀W₀ from HSE06, in the bulk crystal, on HSE06's scale, with no like correction to the defect's levels": {"known_error": "G₀W₀'s edges aren't shown to be better than the hybrids'. It has no vertex terms or vibrations, its gap of Si is 1.41 eV, or 26% over the 1.12 measured at room temperature, and a start from r²SCAN made seven crystals' gaps 6 to 15% narrower.", "Al₀.₂₅Ga₀.₇₅N": {"valence": -0.83, "conduction": 3.66}}}, "binding_energy_eV": {"against a free H atom": {"at the valence edge": {"HSE06": 5.52, "HISS": 6.02, "r²SCAN": 4.96}, "at mid-gap": {"HSE06": 3.66, "HISS": 3.72, "r²SCAN": 3.51}, "at the conduction edge": {"HSE06": 1.8, "HISS": 1.42, "r²SCAN": 2.06}}, "against interstitial H, as found at one place 5.8 Å into the Al₀.₂₅Ga₀.₇₅N": {"at the valence edge, where HSE06 gives that the charge +1": {"HSE06": 1.49, "r²SCAN": 1.52}, "at mid-gap, where HSE06 gives that the charge +1": {"HSE06": 1.49, "r²SCAN": 1.52}, "at the conduction edge, where HSE06 gives that the charge −1": {"HSE06": 0.57, "r²SCAN": 1.0}}}, "reaction_energy_at_mid-gap_eV": {"exchanging atoms with H₂ molecules": {"HSE06": -1.39, "HISS": -1.46, "r²SCAN": -1.17}}, "effect on the gap of Al₀.₂₅Ga₀.₇₅N": {"bare, it has the charge −1 across the gap, as a fixed charge or an ionised acceptor; with the passivant, it is neutral across the gap": ["HSE06", "HISS", "r²SCAN"]}, "lowest_held_charges_as_the_Fermi_level_rises_through_that_gap": {"bare": {"HSE06": ["−1"], "HISS": ["−1"], "TASK": ["−1"], "r²SCAN": ["−1"]}, "passivated": {"HSE06": ["0"], "HISS": ["0"], "r²SCAN": ["0"]}}, "charge_transition_levels_eV": {"bare": "No deep level was found.", "passivated": "No deep level was found."}, "agreement_of_the_functionals": {"spread_of_the_binding_energy_at_mid-gap": "0.21 eV, or 6% of HSE06's binding energy", "all_give_the_reaction_with_the_elements_one_sign": true, "all_give_one_effect_on_the_gap": true}, "bare_at_mid-gap_in_HSE06": [{"charge": "−1", "net_spin_moment_mu_B": 0, "atoms": [{"atom": "Mg293", "bonds_angstrom": {"N105": 2.04, "N97": 2.048, "N104": 2.067, "N135": 2.138}, "bond_angles_degrees": [106.0, 108.4, 109.3, 109.3, 110.0, 113.7], "iao_charge": 1.62}], "new_bonds_angstrom": {"N97–Mg293": 2.05, "N104–Mg293": 2.07, "N105–Mg293": 2.04, "N135–Mg293": 2.14}, "largest_move_of_a_host_atom_angstrom": {"within 5 Å": 0.12, "beyond": 0.08}, "included_correction_for_periodic_images_eV": 0.1}], "passivated_in_HSE06": [{"charge": "0", "net_spin_moment_mu_B": 0, "atoms": [{"atom": "Mg293", "bonds_angstrom": {"N105": 2.029, "N97": 2.037, "N104": 2.066, "N135": 2.188}, "bond_angles_degrees": [106.4, 108.8, 109.2, 109.3, 111.0, 112.1], "iao_charge": 1.62}, {"atom": "H294", "bonds_angstrom": {"N253": 1.022}, "iao_charge": 0.32}], "new_bonds_angstrom": {"N97–Mg293": 2.04, "N104–Mg293": 2.07, "N105–Mg293": 2.03, "N135–Mg293": 2.19, "N253–H294": 1.02}, "largest_move_of_a_host_atom_angstrom": {"within 5 Å": 0.16, "beyond": 0.1}, "included_correction_for_periodic_images_eV": -0.03, "near_atoms_angstrom": {"N135": [0.17, 0.53, -0.14], "Ga149": [-0.28, -1.32, 0.01], "Mg293": [0.18, 0.47, -2.33], "H294": [-0.18, -0.47, 2.33], "N253": [-0.38, -1.42, 2.02], "N104": [-0.3, -1.41, -3.05], "H156": [-1.09, 1.79, 2.86], "N240": [2.67, 0.58, 2.33], "N105": [-1.24, 1.73, -3.04], "Si211": [0.95, -2.48, 2.65], "Si198": [-2.07, -1.85, 2.53], "N97": [2.03, 0.98, -3.01], "N276": [2.5, -2.08, 2.05], "N242": [0.29, 1.38, 4.02], "Ga114": [-0.75, 3.46, -2.42], "Al106": [2.38, 2.68, -2.36], "Si229": [2.01, 1.37, 3.62], "N262": [-1.92, -1.36, 4.2], "N275": [0.7, -2.46, 4.37]}}], "hydrogen's_vibrations_in_r²SCAN": {"charge": "0", "stretches_with_only_that_bond's_atoms_moving_per_cm": [{"bond": "N253–H294", "length_angstrom": 1.024, "with_H": {"harmonic": 3378, "anharmonic_fundamental": 3219}, "with_D": {"harmonic": 2468, "anharmonic_fundamental": 2383}}], "harmonic_modes_of_its_H_with_all_other_atoms_held_per_cm": [921, 1106, 3273], "their_zero_point_energy_eV": {"H": 0.329, "D": 0.232}}, "higher_forms_with_the_passivant": {"charge 0": {"r²SCAN": [{"eV_higher": 0.79, "net_spin_moment_mu_B": 0, "new_bonds_angstrom": {"N97–Mg293": 2.01, "N104–Mg293": 2.02, "N105–Mg293": 2.01, "N135–H294": 1.04}}, {"eV_higher": 1.42, "net_spin_moment_mu_B": 0, "new_bonds_angstrom": {"N97–Mg293": 1.99, "N104–H294": 1.02, "N105–Mg293": 2.02, "N135–Mg293": 2.0, "Mg293–H294": 1.9}}, {"eV_higher": 1.51, "net_spin_moment_mu_B": 0, "new_bonds_angstrom": {"N97–Mg293": 1.98, "N104–Mg293": 2.08, "N105–H294": 1.03, "N135–Mg293": 2.03, "Mg293–H294": 1.84}}, {"eV_higher": 1.6, "net_spin_moment_mu_B": 0, "new_bonds_angstrom": {"N97–H294": 1.03, "N104–Mg293": 2.0, "N105–Mg293": 2.03, "N135–Mg293": 2.03, "Mg293–H294": 1.85}}, {"eV_higher": 1.71, "net_spin_moment_mu_B": 0, "new_bonds_angstrom": {"N97–H294": 1.03, "N104–Mg293": 1.99, "N105–Mg293": 1.96, "N135–Mg293": 2.11, "Mg293–H294": 1.83}}]}}, "run_times": ["r²SCAN relaxation in our DFT code, 25 runs (292 to 293 atoms): 58 to 549 s each on 16 vCPUs (AMD EPYC, Intel Xeon).", "search of the defect's forms with the learned potential PET-MAD, 6 runs (292 to 293 atoms): 159 to 661 s each on 16 vCPUs (AMD EPYC, Intel Xeon).", "r²SCAN single point with a search for lower states in our DFT code, 4 runs (292 to 293 atoms): 136 to 545 s each on 16 vCPUs (AMD EPYC, Intel Xeon).", "r²SCAN rough single points on the proposed forms in our DFT code, 16 runs (292 to 293 atoms): 68 to 198 s each on 16 vCPUs (AMD EPYC, AMD EPYC 9755, Intel Xeon).", "r²SCAN relaxation in our DFT code, 17 runs (292 to 293 atoms): 12 to 35 s each on one H100.", "relaxations with a learned potential, and not DFT, 11 runs (292 to 293 atoms): 7 to 16 s each on one shared H100.", "r²SCAN single point with a search for lower states in our DFT code, 3 runs (292 to 293 atoms): 13 to 21 s each on one H100.", "HSE06 relaxation in our DFT code (292 atoms): 342 s on 16 vCPUs (AMD EPYC).", "HSE06 single point with a search for lower states in our DFT code, 4 runs (292 to 293 atoms): 33 to 58 s each on one H200.", "HSE06 relaxation in our DFT code, 3 runs (292 to 293 atoms): 18 to 45 s each on one H100.", "HSE06 single point with a search for lower states in our DFT code, 2 runs (292 to 293 atoms): 40 to 50 s each on one H100.", "HISS single point with a search for lower states in our DFT code, 2 runs (292 to 293 atoms): 56 to 73 s each on one H100.", "HISS single point with a search for lower states in our DFT code (292 atoms): 59 s on one H200.", "TASK single point with a search for lower states in our DFT code (292 atoms): 19 s on one H100.", "TASK single point with a search for lower states in our DFT code (292 atoms): 134 s on 16 vCPUs (AMD EPYC).", "r²SCAN displacements of hydrogen in our DFT code (293 atoms): 619 s on 16 vCPUs (Intel Xeon 6975P-C).", "HSE06 relaxation in our DFT code, 5 runs (293 atoms): 14 to 27 s each on one H200."]}